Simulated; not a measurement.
{"formula": "AgCrTiSe4", "space_group": "Ima2", "property": "refractive index and optical absorption", "method": {"name": "r²SCAN by independent particles, moved to HSE06's gap, without excitons, local fields, phonons or spin–orbit coupling", "program": "dft", "known_error": "We have no test on magnets, and in our tests on 54 other crystals with direct gaps over 1.2 eV, it missed the refractive index measured below the gap by 3% on average."}, "notes": ["HSE06 can open a false gap in a magnetic chalcogenide, pnictide or intermetallic compound of V, Cr, Fe, Co or Ni that is really a metal, or make a real gap far too wide: in one of our tests three times the measured one.", "The onsets share the error of HSE06's gap. In our tests on 44 magnetic insulators of 3d metals, HSE06 missed the measured gap, mostly an edge of absorption, by 0.7 eV on average, and was usually too wide.", "The remaining notes are on the crystal's structure and ground state.", "r²SCAN can choose the wrong magnetic order, or give one to a crystal that really has none."], "caution": "Some of these results are doubtful; see the notes after them.", "structure": {"cell": {"a": 7.717, "b": 10.744, "c": 7.555}, "sites": [["Ag", "4b", 0.25, 0.1236, 0], ["Cr", "4a", 0, 0, 0.4944], ["Ti", "4b", 0.25, 0.746, 0.2248], ["Se", "4b", 0.25, 0.5104, 0.2183], ["Se", "4b", 0.25, 0.5143, 0.7736], ["Se", "8c", 0.0214, 0.7386, 0.9888]], "relaxed_in": "r²SCAN", "starting_structure": "a calculated one, made by putting other elements into a structure from the Materials Project or the Crystallography Open Database and relaxing it with the learned potential PET-OMat"}, "values": {"refractive_index_at_long_wavelengths": 3.96, "electronic_permittivity": 15.7, "refractive_index_at_589_nm": 3.38, "refractive_index_at_589_nm_by_polarisation": {"along a": 3.19, "along b": 3.28, "along c": 3.64}, "birefringence_at_long_wavelengths": 0.253, "birefringence_at_589_nm": 0.451, "abbe_number": null, "onset_of_direct_absorption_at_1_per_μm_eV": 0.58, "onset_above_band_gap_eV": 0.01, "onset_of_direct_absorption_at_10_per_μm_eV": 1.09, "direct_absorption_at_589_nm_per_μm": 26, "efficiency_of_an_ideal_solar_cell_0.5_μm_thick_by_direct_absorption_percent": 17.8}, "ground_state": {"method": "r²SCAN", "program": "dft", "energy_above_hull_meV_per_atom": 12, "magnetic_order": "antiferromagnetic"}, "notes_on_the_results": {"notes": ["Every transition is moved up by 0.36 eV, which makes the least direct gap 0.58 eV, as in HSE06. That is also its band gap, to within 0.02 eV.", "The transition across r²SCAN's least direct gap is weak: its Kane energy 2|p|²/m is 0.22 eV, as a mean over polarisations (0.35 along a, 0.00 along b and 0.33 along c). The first transition at that point whose mean Kane energy is 1 eV or more lies 2.16 eV higher.", "The polarisations' onsets lie close together: their spread, from where one reaches 1 per μm to where all do, is 0.01 eV.", "Up to 8 eV, the mean ε₂, smoothed, has peaks of 10 at 1.5 eV, 11 at 2.7 eV and 11 at 3.8 eV.", "Light of 589 nm lies above the direct gap, so the index there is the real part of a complex one, which we haven't tested and which can change fast with the wavelength. The mean index rises by 0.1408 from 656 to 486 nm, for an Abbe number of 16.9, which doesn't count, since the crystal absorbs at or near those wavelengths.", "Sunlight (AM1.5G) offers 63.7 mA/cm² above the band gap of 0.57 eV, of which a film 500 nm thick on a mirror, with no reflection at its front, absorbs 63.1. With only the radiative loss of a perfect absorber with that gap, a film's efficiency would be 17.8%. That is as uncertain as the absorption near the edge.", "The shift exceeds the gap that it corrects, so the strength of the absorption near the edge is uncertain. Where that absorption is strong, the index is uncertain too, even at long wavelengths. In a magnet one shift for all transitions is crude, and those within an ion's own shell, which colour many such crystals, are missing.", "The remaining notes are on the crystal's structure and ground state.", "Calculated moments can open a gap as narrow as this crystal's in one that is really a metal, as r²SCAN's do in TaSe₂, though a real gap may also be wider."]}, "run_times": {"this_property": ["HSE06 single point with band energies, 3 runs (28 atoms, 18 k-points, spin-polarised): from 3.7 min (bands at 9 k-points) to 5.7 min (bands at 11 k-points) on 32 vCPUs (AMD EPYC), summing to 15 min.", "PBEsol+U single point, 6 runs (28 atoms, 4 k-points, spin-polarised): 20 to 32 s each on 4 vCPUs (AMD EPYC), summing to 2.8 min.", "PBEsol+U search for the lowest filling of the orbitals (28 atoms, 4 k-points, spin-polarised, light settings): 30 s on 4 vCPUs (AMD EPYC).", "HSE06 single point with band energies (28 atoms, 18 k-points, bands at 9 k-points, spin-polarised): 20 min on 32 vCPUs (AMD EPYC).", "r²SCAN single point with independent-particle optics, 2 runs (28 atoms, 64 k-points, spin-polarised): 3.4 min (1 k-point for the optics, 75 empty bands) and 68 min (157 empty bands) on 16 vCPUs (AMD EPYC).", "Together these used 38 vCPU-hours."]}}